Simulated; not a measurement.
{"formula": "KMnAuS2", "space_group": "Cmme", "property": "relaxed structure and formation energy", "method": {"name": "r²SCAN+rVV10", "program": "dft"}, "notes": ["A learned potential took the relaxation's first steps, and DFT finished it. No distortion of lower symmetry was looked for, except any that an order of spins or orbitals brings, so the crystal may be unstable against one.", "The values with spin–orbit coupling rest on a further run, with no atom moved and the spins started along c. All the others leave it out.", "The hull is built from a list of measured and predicted phases of these elements, in the same method. Most of those were relaxed by a learned potential and then loosely by DFT, which in a few left the potential's cell as it was.", "In our tests the cohesive energies of 22 transition metals missed by 0.4 eV per atom on average, and a compound carries its elements' errors in proportion.", "Our list of phases has no other structure of this formula, so none was compared.", "Without a U, the gap in r²SCAN+rVV10 of a compound with moments on an open d shell can be several times too narrow.", "r²SCAN+rVV10 can choose the wrong magnetic order, or give one to a crystal that really has none."], "caution": "Some of these results are doubtful; see the notes after them.", "structure": {"cell": {"a": 5.982, "b": 13.394, "c": 5.694}, "sites": [["K", "4g", 0, 0.25, 0.2742], ["Mn", "4a", 0.25, 0, 0], ["Au", "4d", 0, 0, 0.5], ["S", "8m", 0, 0.116, 0.8032]], "relaxed_in": "r²SCAN+rVV10", "before_relaxation": {"source": "a calculated one from the Alexandria database", "space_group": "P2/c", "cell": {"a": 7.073, "b": 5.519, "c": 6.656, "beta": 105.21}, "sites": [["K", "2e", 0, 0.2926, 0.25], ["Mn", "2f", 0.5, 0.9901, 0.25], ["Au", "2b", 0.5, 0.5, 0], ["S", "4g", 0.2741, 0.1823, 0.9416]]}}, "values": {"formation_energy_eV_per_atom": -0.973, "energy_above_hull_meV_per_atom": 0, "cohesive_energy_eV_per_atom": 3.84, "band_gap_eV": 1.65, "gap_is_direct": false, "least_direct_gap_eV": 1.82, "density_g_per_cm3": 5.17, "volume_Å3_per_atom": 22.81, "magnetic_order": "antiferromagnetic", "kind_of_order_is_decided_in_this_method": true, "net_moment_μB_per_formula_unit": 0.0, "formation_energy_with_spin_orbit_eV_per_atom": -0.968, "band_gap_with_spin_orbit_eV": 1.57, "dimensions_of_bonding": 3, "is_polar": false, "nearest_neighbours_Å": {"Au–S": 2.32, "Mn–S": 2.43, "K–S": 3.23}, "neighbours": {"K": "8 S (2 at 3.23, 2 at 3.51 and 4 at 3.52 Å) [distorted KS₈ cube]", "Mn": "4 S at 2.43 Å and 2 Mn at 2.99 Å [MnS₄ tetrahedron, angles 101 to 125°]", "Au": "2 S at 2.32 Å (180° apart) and 2 Au at 2.99 Å", "S": "1 Au at 2.32 Å, 2 Mn at 2.43 Å and 4 K (1 at 3.23, 1 at 3.51 and 2 at 3.52 Å)"}, "shortest_distances_of_other_pairs_Å": {"Mn–Au": 3.22, "K–Au": 3.59, "K–K": 3.94, "K–Mn": 3.99}, "lowest_mixture_of_other_formulas": [{"formula": "K2Mn3S4", "space_group": "P2/c", "share_of_atoms": 0.6, "formation_energy_eV_per_atom": -1.298, "structure_is_from": "the Materials Project"}, {"formula": "KAu3S2", "space_group": "P2_1/m", "share_of_atoms": 0.4, "formation_energy_eV_per_atom": -0.466, "structure_is_from": "our own calculations"}], "energy_above_that_mixture_meV_per_atom": -9}, "notes_on_the_results": {"notes": ["The crystal's relaxation moved far from the starting structure.", "The crystal's relaxation began in space group P2/c with 10 atoms in the primitive cell, and ended within 0.03 Å of the higher symmetry of space group Cmme.", "Through its 4 S, Mn shares edges with 2 Mn. That count leaves out K and Au.", "The formation energy is relative to bcc K, antiferromagnetic δ-Mn (lower in r²SCAN+rVV10 than its usual form), fcc Au and orthorhombic S₈.", "The band gap is indirect, from a point near k = (0.56, 0.01, 0.5) to the zone-boundary point k = (0, 1, 0). The least direct gap lies at the zone-boundary point k = (0, 1, 0). Here k is in the reciprocal axes of the conventional cell."], "on_the_method": {"known_error": "On compounds with a large volume per atom in our tests, it missed measured formation enthalpies by 0.06 eV per atom and volumes by 1.7% on average. Its competing phases and elements may have used any of our builds. Put on one zero, their energies agreed within 0.13 meV per atom in nine of ten, but about one magnetic run in fifty ended in another state."}}, "run_times": {"relaxation_and_ground_state": ["The learned potential PET-OMat, first guess at the structure, which DFT may not use (10 atoms): 11 s on 4 vCPUs (Intel Xeon).", "r²SCAN+rVV10 single point, 2 runs (10 atoms, 48 k-points, spin-polarised): 23 to 27 s each on 4 vCPUs (Intel Xeon).", "r²SCAN+rVV10 single point, 40 runs (spin-polarised): from 7 s (10 atoms, 100 k-points, light settings) to 70 s (20 atoms, 120 k-points, light settings) on 16 vCPUs, summing to 13 min.", "r²SCAN+rVV10 relaxation, 8 runs (10 atoms, spin-polarised): from 10 s (160 k-points, 2 steps) to 32 s (48 k-points, 6 steps) on 16 vCPUs, summing to 3.1 min.", "r²SCAN+rVV10 single point with band energies, 4 runs (10 atoms, 200 k-points, spin-polarised): from 23 s (bands at 41 k-points) to 58 s (bands at 108 k-points) on 16 vCPUs (Intel Xeon), summing to 2.7 min.", "r²SCAN+rVV10 single point with band energies (10 atoms, 30 k-points, bands at 15 k-points, spin-polarised): 32 s on 4 vCPUs (Intel Xeon).", "r²SCAN+rVV10+SOC single point with band energies (10 atoms, 30 k-points, bands at 15 k-points): 18 s on 16 vCPUs (Intel Xeon).", "Together these used 5.2 vCPU-hours."]}}